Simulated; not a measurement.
{"material": "amorphous Sn₂₉In₂₈Al₂₅Zn₁₈ oxide", "nominal_atomic_percent": {"Al": 9.78, "In": 10.96, "O": 60.86, "Sn": 11.35, "Zn": 7.05}, "how_its_cells_were_made": "The learned potential PET-MAD-S 1.6 cooled 6 melts of about 98 atoms (starting temperature 3300 to 4200 K) at 73 to 92 K/ps, with its pressure corrected to DFT's, to 45% of their starting temperature, and then to 300 K in a few ps. VASP, in r²SCAN+rVV10 without spin, then relaxed each glass's atoms and volume at 0 K. Springs kept the hot anions from pairing. So fast a quench leaves more disorder than a real glass has, and the composition may really crystallise or unmix.", "cell": "Number 1 of 6. One cell's values scatter about the glass's.", "atoms_in_the_cell": {"Al": 9, "In": 11, "O": 59, "Sn": 11, "Zn": 7}, "structure": {"method": "A learned potential's quench, last relaxed in r²SCAN+rVV10 by our DFT code.", "cubic_cell_side_angstrom": 10.566, "positions_angstrom": {"Al": [[4.71, 10.31, 1.56], [3.71, 1.35, 9.67], [0.06, 9.28, 7.22], [4.55, 1.58, 6.5], [7.77, 1.96, 10.12], [2.01, 0.73, 5.66], [6.35, 4.92, 6.44], [6.63, 10.42, 4.12], [9.48, 7.39, 9.79]], "In": [[1.46, 1.45, 2.13], [7.0, 5.53, 1.44], [1.51, 3.42, 9.86], [9.19, 5.19, 3.9], [4.29, 9.5, 7.89], [3.82, 9.44, 4.25], [9.87, 0.26, 4.64], [4.12, 4.75, 3.06], [0.94, 7.67, 4.64], [4.82, 4.43, 9.75], [1.59, 3.88, 6.09]], "O": [[7.44, 1.45, 1.16], [8.07, 6.02, 10.22], [5.25, 0.33, 3.1], [0.5, 6.04, 3.33], [8.26, 6.8, 2.61], [5.61, 3.23, 6.54], [4.88, 1.09, 8.19], [2.44, 0.56, 3.88], [5.53, 6.68, 2.65], [6.6, 3.2, 9.62], [2.99, 7.64, 4.83], [7.65, 9.24, 3.15], [0.2, 4.14, 0.8], [2.28, 5.47, 7.34], [4.58, 1.19, 0.62], [7.94, 1.13, 4.03], [10.28, 4.81, 5.73], [5.4, 6.46, 10.36], [2.99, 6.25, 2.07], [0.28, 7.54, 6.61], [8.2, 2.23, 6.8], [1.1, 9.78, 5.85], [5.47, 3.01, 3.64], [1.84, 1.43, 0.08], [3.31, 7.73, 7.66], [5.29, 4.24, 1.26], [10.35, 9.01, 3.62], [8.26, 4.07, 2.37], [8.49, 6.93, 5.21], [10.45, 7.19, 0.79], [5.65, 6.29, 5.49], [8.51, 7.73, 8.24], [2.57, 8.03, 10.37], [7.56, 0.52, 9.06], [0.25, 10.07, 1.21], [10.34, 5.95, 8.85], [5.21, 5.55, 7.87], [5.83, 8.96, 4.9], [5.49, 9.09, 0.59], [9.3, 2.61, 9.55], [0.18, 0.19, 8.4], [3.03, 2.27, 5.88], [5.96, 0.9, 5.58], [7.68, 5.34, 7.57], [2.95, 10.39, 9.15], [0.44, 8.42, 8.94], [10.33, 1.7, 3.16], [2.73, 3.13, 2.55], [3.49, 9.15, 2.16], [3.2, 4.86, 4.95], [7.48, 4.45, 5.06], [0.78, 3.24, 7.97], [2.29, 5.4, 10.19], [8.55, 8.69, 0.15], [3.46, 3.03, 9.24], [9.11, 9.96, 6.46], [3.63, 10.49, 6.16], [6.14, 8.67, 8.3], [0.45, 1.72, 5.86]], "Sn": [[6.98, 2.57, 5.05], [6.87, 7.45, 4.08], [1.16, 5.79, 1.44], [3.74, 6.35, 6.22], [9.33, 8.59, 1.98], [9.39, 6.21, 6.92], [4.15, 7.56, 1.04], [6.7, 6.76, 8.76], [9.94, 1.88, 7.66], [1.83, 6.82, 8.8], [1.24, 9.97, 10.08]], "Zn": [[7.7, 9.63, 7.63], [9.34, 4.51, 9.95], [3.77, 2.06, 3.83], [6.61, 2.15, 7.97], [8.75, 2.21, 2.33], [5.79, 2.4, 1.72], [7.02, 9.75, 10.31]]}}, "density": {"method": "The volume that VASP's r²SCAN+rVV10 gave after the learned potential's quench.", "known_error": "It was 4% from the measured density (root mean square) in 45 oxide glasses and dense films.", "g_per_cm3": 5.93}, "thermal_conductivity": {"method": "Calculated by the harmonic theory of Allen and Feldman, in r²SCAN+rVV10 without spin, by our plane-wave PAW DFT code. That relaxed the cell's atoms again at its volume, to 0.003 eV/Å, and found its force constants by perturbation theory, at 500 eV and Γ. They were interpolated to 4×4×4 wavevectors, with the long-ranged forces of the Born charges. A mode's diffusivity sums its couplings to the others by the heat flux, and we gave that sum's delta function a Gaussian's standard deviation of 1.2 meV, which is four spacings of the lower half of the modes. The modes have Bose–Einstein statistics, and the structure is frozen at every temperature. Anharmonicity, the long free paths of sound waves, any electrons' heat and a film's interfaces are left out.", "known_error": "It usually reads low, and it failed its check on films. For about 55 bulk oxide glasses at room temperature, it gave a median 0.8 of the measured value, and 0.65 to 1.1 for eight in ten. About a quarter of those were measured as diffusivities, which we multiplied by our own heat capacities. For 19 oxide and nitride films the median was 0.8 too, but that range was 0.5 to 1.6, and it predicted the changes between one laboratory's films no better than assuming none. In–Zn and In–Ga–Zn oxides read 0.45 to 0.75, and no oxide of Hf or Zr could be checked. Other temperatures are nearly unchecked, and the cold values can be much lower still, as Si₃N₄'s was at 100 K.", "at_300_k_w_per_m_k": 0.824, "along_x_y_and_z_at_300_k_w_per_m_k": [0.795, 0.831, 0.846], "by_temperature_w_per_m_k": {"100 K": 0.43, "150 K": 0.58, "200 K": 0.689, "250 K": 0.768, "300 K": 0.824, "400 K": 0.894, "500 K": 0.933, "600 K": 0.957}}, "dielectric_response": {"method": "Perturbation theory in r²SCAN+rVV10 by our DFT code, on a shifted 2×2×2 mesh, with the ions' part from the harmonic modes at Γ. One soft mode can dominate that part in a cell.", "known_error": "These weren't themselves checked against measurements. In 356 oxide cells both constants were a median 2% above those of a method in VASP, whose static constant erred by about 25% against measured oxides. That one was 1.6 to 1.8 times too high for five of nine films with much La or Zr, and only 0.4 to 0.6 of the four highest measured constants, those of Nb₂O₅, SrTa₂O₆, LaLuO₃ and a bismuth borate.", "electronic_dielectric_constant": 4.03, "static_dielectric_constant": 14.7, "mean_born_charges_e": {"Al": 2.79, "In": 3.32, "O": -2.06, "Sn": 4.07, "Zn": 2.14}}, "run_times": ["r²SCAN+rVV10 relaxation, perturbation theory with a field and Allen–Feldman sums in our DFT code (97 atoms): 447 s on 16 vCPUs (AMD EPYC)."]}